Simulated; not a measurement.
{"formula": "Hf2VPtN", "space_group": "P4/mmm", "property": "Bader charges", "method": {"name": "r²SCAN, with Bader's analysis of the density", "program": "our DFT code", "known_error": "In our tests on over 100 crystals, our DFT code's and VASP's mean charges of an element differed by 0.01 e in the median, and by about 0.3 e at most, in perchlorates, where our DFT code's match a calculation with all the electrons."}, "notes": ["A Bader charge is not an oxidation state: in a salt it's usually smaller, and in an alloy it also counts how the atoms share the space.", "Our own script averages the atoms' charges, and gives any maximum of the density on a bond between two like atoms of a non-metal or metalloid to those atoms.", "Electrons between the atoms, as in an electride, count as an atom's unless the density has a maximum there.", "The values leave out spin–orbit coupling.", "The remaining notes are on the crystal's structure and ground state.", "r²SCAN can give a metal moments that are too large, or that the real one lacks, and can choose the wrong order."], "caution": "The crystal's structure or ground state is in some doubt; see the notes after the results.", "structure": {"cell": {"a": 4.391, "c": 3.937}, "sites": [["Hf", "2e", 0, 0.5, 0.5], ["V", "1a", 0, 0, 0], ["Pt", "1c", 0.5, 0.5, 0], ["N", "1b", 0, 0, 0.5]], "relaxed_in": "r²SCAN", "starting_structure": "a calculated one from the Alexandria database"}, "values": {"mean_charges_e": {"Hf": 1.77, "V": 0.99, "Pt": -2.51, "N": -2.02}, "mean_basin_volumes_Å3": {"Hf": 12.9, "V": 11.3, "Pt": 28.1, "N": 10.7}}, "ground_state": {"method": "r²SCAN", "program": "our DFT code", "energy_above_hull_meV_per_atom": 53, "magnetic_order": "antiferromagnetic"}, "notes_on_the_results": {"notes": ["The remaining notes are on the crystal's structure and ground state.", "The ground state's bands, in r²SCAN, touch or overlap only slightly, and that functional can close a real gap."]}, "run_times": {"this_property": ["Our DFT code, r²SCAN single point with Bader charges (10 atoms, 576 k-points, spin-polarised): 1.7 min on 4 vCPUs (Intel Xeon)."]}}